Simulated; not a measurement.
{"formula": "ZnGa2S4", "space_group": "I-42m", "property": "elastic stiffness", "method": {"name": "r²SCAN, from the stresses under strains of about 1% with the atoms relaxed, at 0 K", "program": "dft", "known_error": "In our tests of r²SCAN on semiconductors and insulators without moments, the bulk modulus was typically 6% from the measured one (167 crystals), and the shear modulus 4%, mostly too high (57)."}, "notes": ["The constants are the independent ones, in Voigt's notation, with x along a and y in the plane of a and b.", "The first three moduli are a polycrystal's, as Hill's means of Reuss's and Voigt's bounds, and they give the sound speeds and the Debye temperature. The hydrostatic bulk modulus is a single crystal's, in the limit of zero pressure. The minimum conductivity is Cahill's estimate of what vibrations alone would carry in the same solid fully disordered, at high temperature, and isn't the crystal's.", "An elastically stable crystal can still have unstable vibrations.", "The remaining notes are on the crystal's structure and ground state.", "The gap in r²SCAN is typically 20 to 30% too narrow, by our tests."], "caution": "The crystal's structure or ground state is in some doubt; see the notes after the results.", "structure": {"cell": {"a": 5.192, "c": 10.801}, "sites": [["Zn", "2a", 0, 0, 0], ["Ga", "4d", 0, 0.5, 0.25], ["S", "8i", 0.2392, 0.2392, 0.377]], "relaxed_in": "r²SCAN", "starting_structure": "a calculated one from the Alexandria database"}, "values": {"bulk_modulus_GPa": 53.2, "shear_modulus_GPa": 32.1, "young_modulus_GPa": 80.1, "poisson_ratio": 0.25, "elastically_stable": true, "elastic_constants_GPa": {"C11": 82.0, "C12": 51.4, "C13": 34.6, "C33": 76.9, "C44": 39.6, "C66": 57.6}, "density_g_per_cm3": 3.8, "hydrostatic_bulk_modulus_GPa": 52.9, "bulk_modulus_bounds_GPa": [52.9, 53.6], "shear_modulus_bounds_GPa": [28.7, 35.4], "universal_anisotropy_index": 1.2, "bulk_over_shear_modulus": 1.66, "young_moduli_along_x_y_z_GPa": [47.1, 47.1, 59.0], "linear_compressibilities_along_x_y_z_per_TPa": [5.38, 5.38, 8.16], "longitudinal_sound_speed_km_per_s": 5.03, "transverse_sound_speed_km_per_s": 2.9, "mean_sound_speed_km_per_s": 3.22, "debye_temperature_K": 349, "minimum_lattice_thermal_conductivity_W_per_m_K": 0.8}, "measured": ["Measured on ZnGa2S4 (phase not stated): density 3.8 g/cm³ (structure assignment uncertain).", "Measured on ZnGa2S4 (defect chalcopyrite, I-4): density 3.8 g/cm³ (structure uncertain).", "Measured on ZnGa2S4 (phase not stated): density 3.8 g/cm³ (defect chalcopyrite structure uncertain)."], "ground_state": {"method": "r²SCAN", "program": "dft", "energy_above_hull_meV_per_atom": 9, "magnetic_order": "none"}, "notes_on_the_results": {"notes": ["The remaining notes are on the crystal's structure and ground state.", "The crystal lies 9 meV per atom above another structure of this formula, one from the Materials Project in space group I-4."]}, "run_times": {"this_property": ["r²SCAN relaxation in a fixed cell for the elastic constants, 2 runs (7 atoms, 147 k-points, 5 steps): 9 to 11 s each on 16 vCPUs (AMD EPYC).", "r²SCAN relaxation in a fixed cell for the elastic constants, 3 runs (7 atoms, 147 k-points): from 13 s (2 steps) to 18 s (4 steps) on 4 vCPUs (AMD EPYC), summing to 48 s.", "Together these used 8.5 vCPU-minutes."]}}